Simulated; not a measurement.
{"formula": "NdTm3S6", "space_group": "P2_1/m", "property": "infrared spectrum", "method": {"name": "r²SCAN, from the harmonic vibrations at Γ and the Born charges", "program": "our DFT code", "known_error": "In our tests of r²SCAN on 200 measured infrared and Raman lines of 41 crystals, half of the frequencies were within 1.6% and nine in ten within 7%, soft ones worst, but no intensity was compared with a measurement; none of those tests used our PAW files with 4f in the core."}, "notes": ["By symmetry, the optical modes are 20Ag + 10Bg, seen in Raman spectra alone; and 9Au + 18Bu, seen in infrared spectra alone.", "Only a few kinds of bond are examined in naming a mode's motion, so it may also stretch others.", "The lines are at their harmonic, transverse frequencies. Stability away from Γ wasn't calculated. Intensities are areas, averaged over directions and for a mole of the formula as it's written. A relative one has the largest as 100, and is null where symmetry forbids the line. Brackets give the direction of the field that is absorbed. Only the main shares of the kinetic energy are given.", "The remaining notes are on the crystal's structure and ground state.", "Nd and Tm are calculated as trivalent, with their 4f electrons held in the core, so those moments and levels are left out. Their PAW files are pslibrary's, regenerated with an added f projector that was set by agreement with VASP.", "Tm's empty 4f level may really lie below the conduction band, and narrow the gap.", "The gap in r²SCAN is typically 20 to 30% too narrow, by our tests."], "structure": {"cell": {"a": 10.956, "b": 3.937, "c": 11.219, "beta": 108.9}, "sites": [["Nd", "2e", 0.0495, 0.25, 0.1957], ["Tm", "2e", 0.1614, 0.25, 0.5871], ["Tm", "2e", 0.4419, 0.25, 0.333], ["Tm", "2e", 0.6798, 0.25, 0.0017], ["S", "2e", 0.1193, 0.25, 0.9637], ["S", "2e", 0.394, 0.25, 0.558], ["S", "2e", 0.4775, 0.25, 0.1118], ["S", "2e", 0.7332, 0.25, 0.7714], ["S", "2e", 0.8019, 0.25, 0.2513], ["S", "2e", 0.9183, 0.25, 0.5925]], "relaxed_in": "r²SCAN", "starting_structure": "a calculated one from the Materials Project"}, "values": {"infrared_active_lines": 27, "strongest_line_cm-1": 189, "its_intensity_km_per_mol": 1379, "total_intensity_km_per_mol": 4793, "highest_polar_longitudinal_frequency_cm-1": 355, "lines": [{"frequency_cm-1": 43, "symmetry": "Au (∥ b)", "relative_intensity": 0, "raman_active": false, "kinetic_energy": "Tm 80%, S 18%"}, {"frequency_cm-1": 59, "symmetry": "Au (∥ b)", "relative_intensity": 0, "raman_active": false, "kinetic_energy": "Tm 88%"}, {"frequency_cm-1": 62, "symmetry": "Bg", "relative_intensity": null, "raman_active": true, "kinetic_energy": "Tm 89%"}, {"frequency_cm-1": 62, "symmetry": "Ag", "relative_intensity": null, "raman_active": true, "kinetic_energy": "Tm 76%, Nd 16%"}, {"frequency_cm-1": 65, "symmetry": "Bu (⊥ b)", "relative_intensity": 0, "raman_active": false, "kinetic_energy": "Tm 75%"}, {"frequency_cm-1": 67, "symmetry": "Bg", "relative_intensity": null, "raman_active": true, "kinetic_energy": "Tm 86%"}, {"frequency_cm-1": 70, "symmetry": "Bu (⊥ b)", "relative_intensity": 0, "raman_active": false, "kinetic_energy": "Tm 68%, Nd 23%"}, {"frequency_cm-1": 70, "symmetry": "Ag", "relative_intensity": null, "raman_active": true, "kinetic_energy": "Tm 83%"}, {"frequency_cm-1": 72, "symmetry": "Bg", "relative_intensity": null, "raman_active": true, "kinetic_energy": "Tm 81%"}, {"frequency_cm-1": 77, "symmetry": "Au (∥ b)", "relative_intensity": 0, "raman_active": false, "kinetic_energy": "Nd 70%, Tm 25%"}, {"frequency_cm-1": 81, "symmetry": "Bg", "relative_intensity": null, "raman_active": true, "kinetic_energy": "Nd 80%, Tm 17%"}, {"frequency_cm-1": 81, "symmetry": "Ag", "relative_intensity": null, "raman_active": true, "kinetic_energy": "Tm 78%"}, {"frequency_cm-1": 98, "symmetry": "Bu (⊥ b)", "relative_intensity": 0, "raman_active": false, "kinetic_energy": "Tm 66%, Nd 22%"}, {"frequency_cm-1": 101, "symmetry": "Ag", "relative_intensity": null, "raman_active": true, "kinetic_energy": "Tm 58%, Nd 30%"}, {"frequency_cm-1": 113, "symmetry": "Ag", "relative_intensity": null, "raman_active": true, "kinetic_energy": "Tm 87%"}, {"frequency_cm-1": 118, "symmetry": "Bu (⊥ b)", "relative_intensity": 2, "raman_active": false, "kinetic_energy": "Tm 78%"}, {"frequency_cm-1": 126, "symmetry": "Ag", "relative_intensity": null, "raman_active": true, "kinetic_energy": "Tm 53%, Nd 41%"}, {"frequency_cm-1": 127, "symmetry": "Bu (⊥ b)", "relative_intensity": 0, "raman_active": false, "kinetic_energy": "Tm 47%, Nd 39%"}, {"frequency_cm-1": 127, "symmetry": "Ag", "relative_intensity": null, "raman_active": true, "kinetic_energy": "Nd 47%, Tm 43%"}, {"frequency_cm-1": 134, "symmetry": "Bu (⊥ b)", "relative_intensity": 1, "raman_active": false, "kinetic_energy": "Tm 62%, Nd 27%"}, {"frequency_cm-1": 151, "symmetry": "Ag", "relative_intensity": null, "raman_active": true, "kinetic_energy": "Tm 52%, S 25%, Nd 24%"}, {"frequency_cm-1": 176, "symmetry": "Ag", "relative_intensity": null, "raman_active": true, "kinetic_energy": "S 77%"}, {"frequency_cm-1": 180, "symmetry": "Bu (⊥ b)", "relative_intensity": 40, "raman_active": false, "kinetic_energy": "S 81%"}, {"frequency_cm-1": 183, "symmetry": "Bu (⊥ b)", "relative_intensity": 50, "raman_active": false, "kinetic_energy": "S 82%", "motion": "stretches Tm–S"}, {"frequency_cm-1": 189, "symmetry": "Au (∥ b)", "relative_intensity": 100, "raman_active": false, "kinetic_energy": "S 81%", "motion": "stretches Tm–S"}, {"frequency_cm-1": 191, "symmetry": "Au (∥ b)", "relative_intensity": 12, "raman_active": false, "kinetic_energy": "S 88%", "motion": "stretches Tm–S"}, {"frequency_cm-1": 200, "symmetry": "Ag", "relative_intensity": null, "raman_active": true, "kinetic_energy": "S 90%", "motion": "stretches Tm–S"}, {"frequency_cm-1": 204, "symmetry": "Bg", "relative_intensity": null, "raman_active": true, "kinetic_energy": "S 93%", "motion": "stretches Tm–S"}, {"frequency_cm-1": 206, "symmetry": "Bu (⊥ b)", "relative_intensity": 17, "raman_active": false, "kinetic_energy": "S 91%", "motion": "stretches Tm–S"}, {"frequency_cm-1": 206, "symmetry": "Au (∥ b)", "relative_intensity": 2, "raman_active": false, "kinetic_energy": "S 90%", "motion": "stretches Tm–S"}, {"frequency_cm-1": 211, "symmetry": "Bu (⊥ b)", "relative_intensity": 39, "raman_active": false, "kinetic_energy": "S 88%", "motion": "stretches Tm–S"}, {"frequency_cm-1": 217, "symmetry": "Ag", "relative_intensity": null, "raman_active": true, "kinetic_energy": "S 87%", "motion": "stretches Tm–S"}, {"frequency_cm-1": 219, "symmetry": "Bg", "relative_intensity": null, "raman_active": true, "kinetic_energy": "S 95%", "motion": "stretches Tm–S"}, {"frequency_cm-1": 222, "symmetry": "Bg", "relative_intensity": null, "raman_active": true, "kinetic_energy": "S 96%", "motion": "stretches Tm–S"}, {"frequency_cm-1": 223, "symmetry": "Au (∥ b)", "relative_intensity": 4, "raman_active": false, "kinetic_energy": "S 93%", "motion": "stretches Tm–S"}, {"frequency_cm-1": 224, "symmetry": "Ag", "relative_intensity": null, "raman_active": true, "kinetic_energy": "S 93%", "motion": "stretches Tm–S"}, {"frequency_cm-1": 227, "symmetry": "Bu (⊥ b)", "relative_intensity": 29, "raman_active": false, "kinetic_energy": "S 86%", "motion": "stretches Tm–S"}, {"frequency_cm-1": 230, "symmetry": "Bg", "relative_intensity": null, "raman_active": true, "kinetic_energy": "S 98%", "motion": "stretches Tm–S"}, {"frequency_cm-1": 232, "symmetry": "Au (∥ b)", "relative_intensity": 0, "raman_active": false, "kinetic_energy": "S 96%", "motion": "stretches Tm–S"}, {"frequency_cm-1": 236, "symmetry": "Bu (⊥ b)", "relative_intensity": 22, "raman_active": false, "kinetic_energy": "S 90%", "motion": "stretches Tm–S"}, {"frequency_cm-1": 239, "symmetry": "Ag", "relative_intensity": null, "raman_active": true, "kinetic_energy": "S 98%"}, {"frequency_cm-1": 248, "symmetry": "Bg", "relative_intensity": null, "raman_active": true, "kinetic_energy": "S 93%", "motion": "stretches Tm–S"}, {"frequency_cm-1": 251, "symmetry": "Ag", "relative_intensity": null, "raman_active": true, "kinetic_energy": "S 96%"}, {"frequency_cm-1": 252, "symmetry": "Au (∥ b)", "relative_intensity": 5, "raman_active": false, "kinetic_energy": "S 95%", "motion": "stretches Tm–S"}, {"frequency_cm-1": 253, "symmetry": "Bg", "relative_intensity": null, "raman_active": true, "kinetic_energy": "S 94%", "motion": "stretches Tm–S"}, {"frequency_cm-1": 254, "symmetry": "Bu (⊥ b)", "relative_intensity": 6, "raman_active": false, "kinetic_energy": "S 93%", "motion": "stretches Tm–S"}, {"frequency_cm-1": 259, "symmetry": "Ag", "relative_intensity": null, "raman_active": true, "kinetic_energy": "S 98%", "motion": "stretches Tm–S"}, {"frequency_cm-1": 269, "symmetry": "Ag", "relative_intensity": null, "raman_active": true, "kinetic_energy": "S 92%", "motion": "stretches Tm–S"}, {"frequency_cm-1": 283, "symmetry": "Bu (⊥ b)", "relative_intensity": 0, "raman_active": false, "kinetic_energy": "S 98%", "motion": "stretches Tm–S"}, {"frequency_cm-1": 290, "symmetry": "Bu (⊥ b)", "relative_intensity": 0, "raman_active": false, "kinetic_energy": "S 90%", "motion": "stretches Tm–S"}, {"frequency_cm-1": 297, "symmetry": "Ag", "relative_intensity": null, "raman_active": true, "kinetic_energy": "S 96%", "motion": "stretches Tm–S"}, {"frequency_cm-1": 302, "symmetry": "Bu (⊥ b)", "relative_intensity": 1, "raman_active": false, "kinetic_energy": "S 94%"}, {"frequency_cm-1": 308, "symmetry": "Ag", "relative_intensity": null, "raman_active": true, "kinetic_energy": "S 96%", "motion": "stretches Tm–S"}, {"frequency_cm-1": 311, "symmetry": "Bu (⊥ b)", "relative_intensity": 6, "raman_active": false, "kinetic_energy": "S 94%", "motion": "stretches Tm–S"}, {"frequency_cm-1": 338, "symmetry": "Bu (⊥ b)", "relative_intensity": 8, "raman_active": false, "kinetic_energy": "S 97%", "motion": "stretches Tm–S"}, {"frequency_cm-1": 339, "symmetry": "Ag", "relative_intensity": null, "raman_active": true, "kinetic_energy": "S 96%", "motion": "stretches Tm–S"}, {"frequency_cm-1": 350, "symmetry": "Ag", "relative_intensity": null, "raman_active": true, "kinetic_energy": "S 95%", "motion": "stretches Tm–S"}]}, "ground_state": {"method": "r²SCAN", "program": "our DFT code", "energy_above_hull_meV_per_atom": 0, "magnetic_order_without_4f_moments": "none"}, "notes_on_the_results": {"notes": ["The Born charges, as means over directions and each element's atoms, are 3.87 for Nd, 3.84 for Tm and −2.56 for S. A line's dipole needn't follow from the mean Born charges, since their principal values run from 3.05 to 4.55 for Tm and from −3.26 to −1.81 for S."]}, "run_times": {"this_property": ["Our DFT code, r²SCAN DFPT Γ-point phonons, permittivity and Born charges with their ground state (20 atoms, 48 k-points, 336-point k-mesh for the field's response in a reduced basis): 14 min on 16 vCPUs (AMD EPYC 9R45)."]}}